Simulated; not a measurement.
{"formula": "ErZnAsO", "space_group": "P4/nmm", "property": "Seebeck coefficient against doping and temperature", "of": {"carriers": "electrons"}, "method": {"name": "Boltzmann equation at a constant relaxation time, on r²SCAN's bands with spin–orbit coupling", "program": "VASP 6.6.1 and BoltzTraP2 26.3.1", "known_error": "In our only tests with gaps over 1 eV in r²SCAN, on three oxides and TiCoSb, whose gaps reach 2.2 eV, it fell short of all 14 measured coefficients, typically by a third."}, "notes": ["The bands are VASP's, with its own PAW files, since our DFT code can't give spin–orbit coupling with the PAW files that we made to hold 4f in the core. So their gap without the coupling can differ from the ground state's.", "BoltzTraP2 interpolated the bands from 438 k-points that symmetry leaves distinct, and misses further points near the edges by about 1 meV.", "Each mass is that of one parabolic band with as many electrons and the same conductivity or Seebeck coefficient.", "The values without an axis are for grains of all orientations side by side.", "While one sign of carrier conducts, the coefficient depends on how the relaxation time changes with energy, and not on its length. The second set of values has scattering in proportion to the density of states, which in doped crystals missed measurements by more, nearly always falling short, and sometimes had the wrong sign.", "Doping only moves the Fermi level in the static crystal's bands, which is crude at 10²¹ per cm³. Phonon drag and polarons are left out, and whether the crystal can be so doped or so heated isn't calculated.", "The remaining notes are on the crystal's structure and ground state.", "Er is calculated as trivalent, with its 4f electrons held in the core, so their moment and levels are left out. Its PAW file is pslibrary's, regenerated with an added f projector that was set by agreement with VASP.", "The gap in r²SCAN is typically 20 to 30% too narrow, by our tests."], "caution": "Some of these results are doubtful; see the notes after them.", "structure": {"origin_choice": 2, "cell": {"a": 3.901, "c": 8.821}, "sites": [["Er", "2c", 0.25, 0.25, 0.3799], ["Zn", "2a", 0.75, 0.25, 0], ["As", "2c", 0.25, 0.25, 0.817], ["O", "2b", 0.75, 0.25, 0.5]], "relaxed_in": "r²SCAN", "starting_structure": "a calculated one from the Materials Project"}, "values": {"net_doping_per_cm3": [1e+18, 1e+19, 1e+20, 1e+21], "seebeck_coefficient_microvolt_per_K": {"300 K": [-625, -428, -238, -82], "600 K": [-722, -524, -328, -152], "900 K": [-778, -584, -387, -201]}, "seebeck_coefficient_with_scattering_by_density_of_states_microvolt_per_K": {"300 K": [-498, -306, -158, -50], "600 K": [-645, -448, -260, -104], "900 K": [-709, -518, -324, -153]}, "seebeck_coefficient_by_axis_microvolt_per_K": {"a": {"300 K": [-628, -431, -245, -93], "600 K": [-739, -541, -345, -168], "900 K": [-795, -601, -404, -216]}, "c": {"300 K": [-620, -422, -225, -54], "600 K": [-685, -487, -289, -102], "900 K": [-725, -528, -330, -140]}}, "conductivity_over_relaxation_time_1e18_per_ohm_m_s": {"300 K": [0.025, 0.25, 2.4, 25], "600 K": [0.025, 0.25, 2.5, 25], "900 K": [0.025, 0.25, 2.5, 25]}, "conductivity_over_relaxation_time_by_axis_1e18_per_ohm_m_s": {"a": {"300 K": [0.024, 0.24, 2.3, 26], "600 K": [0.026, 0.26, 2.6, 28], "900 K": [0.028, 0.28, 2.9, 31]}, "c": {"300 K": [0.027, 0.27, 2.6, 21], "600 K": [0.022, 0.22, 2.2, 18], "900 K": [0.018, 0.18, 1.8, 15]}}, "undoped_seebeck_coefficient_microvolt_per_K": {"900 K": 361}, "undoped_seebeck_coefficient_with_scattering_by_density_of_states_microvolt_per_K": {"900 K": 603}, "undoped_seebeck_coefficient_by_axis_microvolt_per_K": {"a": {"900 K": 460}, "c": {"900 K": -469}}, "undoped_conductivity_over_relaxation_time_1e18_per_ohm_m_s": {"900 K": 0.0023}, "undoped_conductivity_over_relaxation_time_by_axis_1e18_per_ohm_m_s": {"a": {"900 K": 0.003}, "c": {"900 K": 0.00072}}, "undoped_carriers_of_each_sign_per_cm3": {"900 K": 2.8e+16}, "fermi_level_above_the_conduction_band_bottom_eV": {"300 K": [-0.11, -0.05, 0.02, 0.14], "600 K": [-0.29, -0.17, -0.05, 0.12], "900 K": [-0.49, -0.31, -0.13, 0.09]}, "conductivity_mass_in_electron_masses": {"300 K": [1.1, 1.1, 1.2, 1.1], "600 K": [1.1, 1.1, 1.1, 1.1], "900 K": [1.1, 1.1, 1.1, 1.1]}, "seebeck_mass_in_electron_masses": {"300 K": [2.8, 2.8, 2.8, 2.9], "600 K": [2.9, 2.9, 3.0, 3.1], "900 K": [3.1, 3.1, 3.1, 3.2]}, "highest_power_factor_over_relaxation_time_1e10_W_per_m_K2_s": {"300 K": 18, "600 K": 58, "900 K": 100}, "doping_at_that_power_factor_per_cm3": {"300 K": 4e+20, "600 K": 1e+21, "900 K": 1e+21}, "seebeck_coefficient_at_that_power_factor_microvolt_per_K": {"300 K": -132, "600 K": -152, "900 K": -201}, "gap_of_these_bands_eV": 1.45}, "ground_state": {"method": "r²SCAN", "program": "our DFT code", "energy_above_hull_meV_per_atom": 0, "magnetic_order_without_4f_moments": "none"}, "notes_on_the_results": {"notes": ["The bands have a gap of 1.45 eV, against a gap of 1.55 eV without spin–orbit coupling. The 4f electrons of Er are held in the core. That leaves out their moments, which would scatter the carriers, and their levels, which may lie in the gap and trap them.", "Within 0.3 eV of their bottom, the conduction bands have minima at Γ (one valley), at a point near k = (0.43, 0.43, 0) (one valley, 0.02 eV higher), at M (one valley, 0.04 eV higher), at Γ (one valley, 0.19 eV higher) and further off at other points. Here k is in the reciprocal axes of the conventional cell. Valleys with a barrier of under 15 meV between them count as one.", "The undoped values hang on the gap, and the coefficient above all on the assumption that electrons and holes have the same relaxation time. At 900 K they hold only for a perfect crystal, since a real one's defects can outnumber so few carriers. At 300 and 600 K the gap is too wide for the sums to give them.", "The highest power factor is sought among the dopings of 10¹⁷ to 10²¹ per cm³ that give the coefficient the carriers' own sign, and leave the Fermi level within 0.5 eV of the gap. At 600 and 900 K it is still rising at one of those limits."]}, "run_times": {"this_property": ["VASP, r²SCAN single point, 2 runs (8 atoms): 42 s (32 k-points, light settings) and 2.5 min (144 k-points) on 4 vCPUs (AMD EPYC).", "VASP, r²SCAN single point with band energies (8 atoms, 64 k-points, bands at 74 k-points): 5.2 min on 4 vCPUs (Intel Xeon).", "VASP, r²SCAN+SOC single point with band energies, 4 runs (8 atoms, 64 k-points): from 7.8 min (bands at 40 k-points) to 32 min (bands at 231 k-points) on 16 vCPUs, summing to 65 min.", "BoltzTraP2, band interpolation and Boltzmann transport (8 atoms, 14 bands, 438 irreducible k-points): 16 s on 4 vCPUs (Intel Xeon).", "BoltzTraP2, band interpolation and search for valleys (8 atoms, 14 bands, 438 irreducible k-points): 18 s on 4 vCPUs (Intel Xeon).", "Together these used 18 vCPU-hours."]}}